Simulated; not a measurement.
{"formula": "BiAlO3", "space_group": "R3c", "property": "infrared spectrum", "method": {"name": "r²SCAN, from the harmonic vibrations at Γ and the Born charges", "program": "dft", "known_error": "In our tests of r²SCAN on 200 measured infrared and Raman lines of 41 crystals, half of the frequencies were within 1.6% and nine in ten within 7%, soft ones worst, but no intensity was compared with a measurement."}, "notes": ["By symmetry, the optical modes are 4A1 + 9E, seen in both Raman and infrared spectra; and 5A2, seen in neither.", "The lines are at their harmonic, transverse frequencies. Stability away from Γ wasn't calculated. Only some are described one by one, mostly the strongest. Intensities are areas, averaged over directions and for a mole of the formula as it's written. A relative one has the largest as 100, and is null where symmetry forbids the line. Brackets give the direction of the field that is absorbed. Only the main shares of the kinetic energy are given. A line with no motion named may still stretch bonds.", "r²SCAN can greatly overstate the polar distortion of a salt of Pb or Bi, and the frequencies and the static permittivity may then be well off.", "The values leave out spin–orbit coupling.", "The remaining notes are on the crystal's structure and ground state.", "The measured crystal that matches it was made under high pressure, and may be only metastable at normal pressure.", "A real form can lie above another if it is made at high pressure or temperature. DFT can also misrank two forms, as r²SCAN puts rutile above anatase, and hcp Co above bcc.", "With spin–orbit coupling a gap in r²SCAN is usually too narrow, so it needn't be nearer the real one than the gap without."], "caution": "Some of these results are doubtful; see the notes after them.", "structure": {"cell": {"a": 5.373, "c": 13.357}, "sites": [["Bi", "6a", 0, 0, 0], ["Al", "6a", 0, 0, 0.2241], ["O", "18b", 0.1353, 0.3445, 0.295]], "relaxed_in": "r²SCAN", "starting_structure": "a measured one from the Crystallography Open Database"}, "values": {"infrared_active_lines": 13, "strongest_line_cm-1": 127, "its_intensity_km_per_mol": 1297, "total_intensity_km_per_mol": 5258, "highest_polar_longitudinal_frequency_cm-1": 685, "lines": [{"frequency_cm-1": 76, "symmetry": "E (⊥ c)", "relative_intensity": 8, "raman_active": true, "kinetic_energy": "Bi 93%"}, {"frequency_cm-1": 127, "symmetry": "E (⊥ c)", "relative_intensity": 100, "raman_active": true, "kinetic_energy": "O 60%, Bi 27%"}, {"frequency_cm-1": 131, "symmetry": "A1 (∥ c)", "relative_intensity": 22, "raman_active": true, "kinetic_energy": "O 88%"}, {"frequency_cm-1": 240, "symmetry": "A1 (∥ c)", "relative_intensity": 17, "raman_active": true, "kinetic_energy": "O 64%, Bi 19%, Al 17%"}, {"frequency_cm-1": 379, "symmetry": "E (⊥ c)", "relative_intensity": 17, "raman_active": true, "kinetic_energy": "O 66%, Al 33%", "motion": "stretches Al–O"}, {"frequency_cm-1": 387, "symmetry": "E (⊥ c)", "relative_intensity": 46, "raman_active": true, "kinetic_energy": "O 60%, Al 39%"}, {"frequency_cm-1": 404, "symmetry": "E (⊥ c)", "relative_intensity": 85, "raman_active": true, "kinetic_energy": "O 73%, Al 27%"}, {"frequency_cm-1": 406, "symmetry": "A1 (∥ c)", "relative_intensity": 85, "raman_active": true, "kinetic_energy": "Al 64%, O 36%", "motion": "stretches Al–O"}, {"frequency_cm-1": 613, "symmetry": "E (⊥ c)", "relative_intensity": 20, "raman_active": true, "kinetic_energy": "O 92%", "motion": "stretches Al–O"}, {"frequency_cm-1": 743, "symmetry": "A2", "relative_intensity": null, "raman_active": false, "kinetic_energy": "O 97%", "motion": "stretches Al–O"}], "all_absorbing_lines_cm-1": [76, 127, 131, 240, 243, 379, 387, 404, 406, 440, 511, 613, 631], "their_relative_intensities": [8, 100, 22, 17, 1, 17, 46, 85, 85, 0, 2, 20, 3]}, "ground_state": {"method": "r²SCAN", "program": "dft", "energy_above_hull_meV_per_atom": 53, "magnetic_order": "none"}, "notes_on_the_results": {"notes": ["The second strongest line, at 406 cm⁻¹, is 85% as strong as the strongest, so a small error could make them change places.", "The Born charges, as means over directions and each element's atoms, are 4.89 for Bi, 3.04 for Al and −2.64 for O.", "The remaining notes are on the crystal's structure and ground state.", "Another structure of this formula, one built by analogy with a form of BiGaO₃, in space group Pcca, lies 7 meV per atom below the crystal.", "Without spin–orbit coupling, a wide gap in r²SCAN of an oxide of Bi is typically within about 10% of the measured edge of absorption."]}, "run_times": {"this_property": ["r²SCAN DFPT Γ-point phonons, permittivity and Born charges with their ground state (10 atoms, 108 k-points, 600-point k-mesh for the field's response in a reduced basis): 90 s on 16 vCPUs (AMD EPYC)."]}}